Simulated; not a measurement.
{"formula": "YB6", "space_group": "Pm-3m", "property": "the elastic constants, and the bulk, shear and Young's moduli", "method": {"name": "small strains, starting from the crystal as relaxed in optB86b-vdW", "program": "VASP 6.6.1", "run_in": "optB86b-vdW", "as_run": ["These runs relaxed the crystal again, and strained it, with the PAW file Y_sv.", "VASP strained the relaxed crystal, in optB86b-vdW."], "in_general": "The cell is strained slightly along each independent direction, its atoms are relaxed, and the elastic constants are read from the stresses, in the ground state's own method and magnetic order. The moduli are Hill's means for a dense polycrystal at 0 K. They say how a perfect crystal gives at first, and nothing of when it yields or breaks. Our DFT code, VASP or ABINIT gives the forces and stresses, and our own scripts fit the constants to them. Outside our DFT code they also relax the atoms, and they correct VASP's stress for its cutoff."}, "notes": ["VASP strained the relaxed crystal, in optB86b-vdW."], "caution": "Some of these results are doubtful; see the notes after them.", "structure": {"cell": {"a": 4.094}, "sites": [["Y", "1a", 0, 0, 0], ["B", "6f", 0.1985, 0.5, 0.5]], "relaxed_in": "optB86b-vdW", "starting_structure": "a calculated one from the Materials Project"}, "values": {"bulk_modulus_in_GPa": 174, "shear_modulus_in_GPa": 76, "Young's_modulus_in_GPa": 199}, "notes_on_the_results": {"notes": ["Elastic constants in GPa (atoms relaxed under strains of about 2%): C₁₁ = 461, C₁₂ = 31.3, C₄₄ = 31.2.", "A polycrystal, by Hill's mean: bulk modulus 174 GPa, shear modulus 76.0 GPa, Young's modulus 199 GPa, Poisson's ratio 0.31. The crystal is so anisotropic that the mean is only a rough guide, since Reuss's and Voigt's bounds put the shear modulus between 47.5 and 105 GPa.", "These runs relaxed the crystal again, and strained it, with the PAW file Y_sv. The structure given here is from a relaxation with Y_sv_GW, and its volume is 0.2% larger than theirs."]}, "run_times": {"this_calculation": ["VASP, optB86b-vdW single point for the elastic constants, 2 runs (7 atoms): 18 s (5×5×5 k-mesh, spin-polarised, light settings) and 22 s (686 k-points) on 16 vCPUs (Intel Xeon).", "VASP, optB86b-vdW relaxation for the elastic constants (7 atoms, 250 k-points, 3 steps): 75 s on 16 vCPUs (AMD EPYC).", "The learned potential PET-OMat, finite-difference Hessian to precondition DFT's relaxation for the elastic constants, 2 runs (7 atoms): 12 to 17 s each on 4 vCPUs (AMD EPYC).", "VASP, optB86b-vdW relaxation in a fixed cell for the elastic constants, 2 runs (7 atoms, 17×17×17 k-mesh, 3 steps): 4.7 to 4.8 min each on 16 vCPUs (AMD EPYC).", "Together these used 3.1 vCPU-hours."]}}